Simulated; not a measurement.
{"formula": "CsSb", "space_group": "P2_1/c", "property": "orbital make-up of the electronic states", "method": {"name": "r²SCAN+rVV10, with Löwdin's projections of the states", "program": "our DFT code", "known_error": "In our tests on 61 crystals, our DFT code and VASP agreed within 0.05 eV on a centre and 1 point on a share nine times in ten, but another choice of orbitals often changes a share by 10 to 60% of itself, and typically moves a centre by 0.1 eV, or by 0.3 for an early metal's d and 0.7 for a metal's p."}, "notes": ["Our DFT code projects the states on free atoms' orbitals, made orthogonal by Löwdin's method, and our own script averages over energy, so counts and shares are approximate.", "A shell's centre is the mean energy of the middle 80% of its filled states, over all its element's atoms, and its marks are the means around their 10% and 90% points. Its count includes its share of the bonds, so a formally empty shell has one too.", "Energies are from the valence-band top, and states are counted down to −17 eV. A shell may have gaps between its marks, so its centre is a mean and needn't be a level. Weight in a distant band can pull a mark far out, and the centre too.", "The shares of the highest filled and the lowest empty state are means over any states that are degenerate with them. Those within 0.3 eV can differ, since a flatter band nearby can outweigh that state.", "The rest of the states lies in shells that aren't named, such as most elements' outer s, or in no orbital, as between the atoms. Most metals' empty p shells aren't projected on, so their neighbours' counts and shares take in part of that weight.", "The empty d shell of Cs isn't projected on, so the other atoms' shares take in part of that weight.", "These states are calculated without spin–orbit coupling, which would split Cs 5p and Sb 5p.", "The remaining notes are on the crystal's structure and ground state.", "Without spin–orbit coupling, a narrow gap in r²SCAN+rVV10 of a compound of Sb, Te, Hg or Tl can be too wide as well as too narrow."], "structure": {"cell": {"a": 15.147, "b": 7.346, "c": 14.289, "beta": 114.04}, "sites": [["Cs", "4e", 0.1082, 0.1946, 0.4765], ["Cs", "4e", 0.1607, 0.5848, 0.6816], ["Cs", "4e", 0.3462, 0.6307, 0.0397], ["Cs", "4e", 0.3756, 0.137, 0.8675], ["Sb", "4e", 0.0697, 0.6975, 0.3688], ["Sb", "4e", 0.0939, 0.0725, 0.7344], ["Sb", "4e", 0.4038, 0.1114, 0.1501], ["Sb", "4e", 0.4346, 0.6548, 0.8085]], "relaxed_in": "r²SCAN+rVV10", "starting_structure": "a measured one from the Crystallography Open Database"}, "values": {"filled_shells": {"Cs 5p": {"electrons_per_atom": 6.0, "centre_eV": -9.77, "lower_mark_eV": -10.3, "upper_mark_eV": -9.3}, "Sb 5s": {"electrons_per_atom": 1.7, "centre_eV": -8.73, "lower_mark_eV": -10.9, "upper_mark_eV": -5.7}, "Sb 5p": {"electrons_per_atom": 3.9, "centre_eV": -1.85, "lower_mark_eV": -5.4, "upper_mark_eV": -0.5}}, "shares_within_0.3_eV_of_the_valence_band_top_percent": {"Sb 5p": 89, "Sb 5s": 1, "the rest": 10}, "shares_within_0.3_eV_of_the_conduction_band_bottom_percent": {"Sb 5p": 56, "Sb 5s": 12, "the rest": 32}, "shares_of_the_highest_filled_state_percent": {"Sb 5p": 92, "the rest": 8}, "shares_of_the_lowest_empty_state_percent": {"Sb 5p": 54, "Sb 5s": 13, "the rest": 34}}, "ground_state": {"method": "r²SCAN+rVV10", "program": "our DFT code", "energy_above_hull_meV_per_atom": 0, "magnetic_order": "none"}, "notes_on_the_results": {"notes": ["The highest energy at which Cs 5p holds most of the states is −9.15 eV, with no empty range between that and the next filled states."]}, "run_times": {"this_property": ["Our DFT code, r²SCAN+rVV10 single point with density of states (32 atoms, 36 k-points, 160-point k-mesh for the density of states): 4.2 min on 16 vCPUs (Intel Xeon)."]}}